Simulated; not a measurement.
{"formula": "AgInO2", "space_group": "R-3m", "property": "relaxed structure and ground state", "method": {"name": "RPBE", "program": "dft", "in_general": "The crystal is relaxed with density functional theory in a plane-wave PAW code, using RPBE, a GGA functional, with spin. DFT starts from a learned potential's guess (PET-MAD or PET-OMat) where that lies near the starting structure, and from the starting structure too where the guess goes far. A few collinear magnetic orders are tried wherever a moment survives, and the relaxation keeps the starting symmetry unless such an order lowers it. All this is at 0 K, for perfectly ordered crystals, without zero-point energy, spin–orbit coupling, a Hubbard U or long-range dispersion forces."}, "structure": {"cell": {"a": 3.378, "c": 19.288}, "sites": [["Ag", "3a", 0, 0, 0], ["In", "3b", 0, 0, 0.5], ["O", "6c", 0, 0, 0.1104]], "relaxed_in": "RPBE", "starting_structure": "a measured one from the Crystallography Open Database", "before_relaxation": {"space_group": "R-3m", "cell": {"a": 3.277, "c": 18.878}, "sites": [["Ag", "3a", 0, 0, 0], ["In", "3b", 0, 0, 0.5], ["O", "6c", 0, 0, 0.11]]}}, "values": {"volume_Å3_per_atom": 15.88, "density_g_per_cm3": 6.66, "formation_energy_eV_per_atom": -0.928, "band_gap_eV": 0.21, "least_direct_gap_eV": 0.87, "magnetic_order": "none"}, "measured": ["Measured at an unlisted temperature: a = 3.277 Å and c = 18.878 Å (Köhler and Jansen, Journal of Solid State Chemistry, 1987; COD 1509397). The relaxed volume is 8.6% larger. In the measured cell, the relaxed fractional coordinates put every atom within 0.01 Å of its measured place."], "notes_on_the_results": {"notes": ["Relaxed AgInO₂: space group R-3m, 4 atoms in the primitive cell, 15.88 Å³ per atom, 6.66 g/cm³", "Neighbours: Ag has 2 O at 2.13 Å (180° apart). In has 6 O at 2.23 Å [InO₆ octahedron, angles 82 to 98°]. O has 1 Ag at 2.13 Å and 3 In at 2.23 Å. The shortest Ag–Ag distance is 3.38 Å, In–In 3.38 Å and Ag–In 3.76 Å.", "Formation energy: −0.928 eV per atom, from fcc Ag (space group Fm-3m), tetragonal In (space group I4/mmm) and O₂ molecules.", "Magnetism: no moments. No lower state came from starting with parallel or opposed spins.", "Band gap (RPBE): 0.21 eV, indirect, from a point near k = (0.21, 0.4, 1) to Γ. The least direct gap is 0.87 eV, at Γ. Here k is in the reciprocal axes of the conventional cell."]}, "run_times": {"this_calculation": ["RPBE single point, 6 runs: from 3 s (4 atoms, 196 k-points, spin-polarised) to 5 s (8 atoms, 128 k-points, spin-polarised, light settings) on 4 vCPUs (AMD EPYC), summing to 21 s.", "RPBE relaxation (4 atoms, 432 k-points, 6 steps): 5 s on 4 vCPUs (AMD EPYC).", "RPBE single point with band energies, 2 runs (4 atoms, 432 k-points): 3 s (bands at 33 k-points) and 5 s (bands at 214 k-points) on 4 vCPUs (AMD EPYC).", "Together these used 2.3 vCPU-minutes."]}}